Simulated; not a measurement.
{"formula": "Sc8CAs3Te4", "space_group": "R-3m", "property": "plasma frequency and Fermi velocity", "method": {"name": "r²SCAN", "program": "The DFT code and BoltzTraP2 26.3.1", "known_error": "In our tests on 28 metals, its plasma frequencies missed the measured ones by 13% in the median and were mostly too high, most of all in the magnets Fe and FeSn, at 1.7 and 2.6 times the measured."}, "notes": ["BoltzTraP2 interpolated the bands from 189 irreducible k-points. The sums over the Fermi surface are at 300 K, without spin–orbit coupling. The plasma frequency is Drude's, unscreened. All electrons are taken to have one mean free path λ, which isn't calculated. Correlations that make electrons heavier are left out."], "values": {"plasma_frequency_eV": 3.01, "rms_fermi_velocity_1e5_m_per_s": 4.14, "resistivity_times_mean_free_path_1e-16_ohm_m2": 23.3, "lowest_plasma_frequency_eV": 2.18, "highest_plasma_frequency_eV": 3.35, "resistivity_times_mean_free_path_along_best_axis_1e-16_ohm_m2": 19.0, "resistivity_times_mean_free_path_along_worst_axis_1e-16_ohm_m2": 43.2}, "structure": {"cell": {"a": 7.8, "c": 19.876}, "sites": [["Sc", "6c", 0, 0, 0.262], ["Sc", "18h", 0.1509, 0.8491, 0.0664], ["C", "3a", 0, 0, 0], ["As", "9e", 0.5, 0, 0], ["Te", "3b", 0, 0, 0.5], ["Te", "9d", 0.5, 0, 0.5]], "relaxed_in": "r²SCAN", "starting_structure": "a calculated one from the Alexandria database"}, "ground_state": {"method": "r²SCAN", "program": "dft", "energy_above_hull_meV_per_atom": 48, "magnetic_order": "none"}, "notes_on_the_results": {"notes": ["The plasma frequency is 3.35 eV in the ab plane and 2.18 along c, with a root mean square of 3.01. On their own k-mesh, these sums have 0.44 states per eV and atom at the Fermi level.", "The resistivity times λ is 19.0 × 10⁻¹⁶ Ω m² in the ab plane and 43.2 along c, with a harmonic mean of 23.3."]}, "run_times": {"this_property": ["r²SCAN single point with band energies, 5 runs (16 atoms, 5×5×5 k-mesh): from 10 s (bands at 80 k-points) to 40 s (bands at 320 k-points) on 16 vCPUs (AMD EPYC), summing to 1.8 min.", "BoltzTraP2, band interpolation and Boltzmann transport, 3 runs (16 atoms, 4 bands): from 2 s (32 irreducible k-points) to 2 s (189 irreducible k-points) on 4 vCPUs (AMD EPYC), summing to 6 s.", "Together these used 30 vCPU-minutes."]}}